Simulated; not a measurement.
{"material": "amorphous In₈₀Zn₁₁Al₉ oxide", "family": "amorphous oxide semiconductors", "design": {"base": "In", "second": "Al", "second_percent": 9, "third": "Zn", "third_percent": 11, "fourth": null, "fourth_percent": 0}, "nominal_atomic_percent": {"Al": 3.68, "In": 32.72, "O": 59.1, "Zn": 4.5}, "method": "One cell of this glass, which learned potentials quenched from the melt and DFT then relaxed. One cell's values scatter about the glass's. Springs kept the hot anions from pairing. So fast a quench leaves more disorder than a real glass has, and the composition may really crystallise or unmix. VASP then calculated the cells in r²SCAN+rVV10 at one k-point, without spin. A cell counts as relaxed if no force is over 0.15 eV/Å. A learned potential proposes how the ions follow a strain or a field, and directions in which it slides are pinned. That can leave one cell's modulus a fifth too high. The moduli are Voigt's averages, an upper bound. Neighbours are counted within 1.32 times the cation's usual distance to its three nearest anions, and their means are over the cations. The mean bond length averages each kind of bond's median. The formation energy is from the elements' crystals and molecules, whose runs had their own cutoff and k-meshes, with no correction. The electrons' responses are plain r²SCAN's. The spectrum is of independent electrons on a finer mesh, with the empty bands raised by HSE06's shift. Tauc's line is fitted where α is 30,000 to 200,000 per cm, and no gap is given where it ends well below the cells' lowest transitions. The index is at 633 nm, from ε∞ in a finite field, with that spectrum's dispersion.", "check_against_measurements": {"summary": "Against measurements on dense films and bulk glasses of oxides and oxynitrides, this method's mean error, and its root-mean-square error in a change, were: density 1% low and 5% (45 cases); Young's modulus 18% low and 21% (29 cases); index 1% high and 3% (34 cases); dielectric constant κ 3% low and 37% (76 cases); Tauc gap 13% low and 23% (31 cases, and 1 with no value). Over amorphous materials of all sorts, they were 1% high and 2% for 50 bond lengths, and 1% high and 13% for 53 coordination numbers. No formation energy or thermal conductivity was compared.", "properties": {"density": {"bar": "met", "least_change_taken_as_resolved": "12%"}, "Young's modulus": {"bar": "missed, with an error in a change of 21% (23% among films), against a bar of 11% and 64% for predicting no change", "least_change_taken_as_resolved": "26%"}, "refractive index": {"bar": "missed, with an error in a change of 4.1% among films, against a bar of 3.5% and 19% for predicting no change", "least_change_taken_as_resolved": "7%"}, "dielectric constant κ": {"bar": "missed, with an error in a change of 37% (45% among films), against a bar of 15% and 90% for predicting no change", "least_change_taken_as_resolved": "57%"}, "mean bond length": {"bar": "missed, with an error in a change of 2.7% among films, against a bar of 2% and 22% for predicting no change", "least_change_taken_as_resolved": "4%"}, "mean coordination number": {"bar": "missed, with an error in a change of 13% (15% among films), against a bar of 10% and 69% for predicting no change", "least_change_taken_as_resolved": "17%"}}}, "atoms_in_the_cell": {"Al": 4, "In": 32, "O": 58, "Zn": 4}, "density_g_per_cm3": 6.403, "mean_coordination": 5.275, "mean_bond_length_angstrom": 2.114, "formation_energy_ev_per_atom": -1.913, "failures": ["It gave no elastic constants. They came out unstable, which this method's noise can cause."], "structure_from_the_learned_potential": {"cubic_cell_side_angstrom": 10.909, "positions_angstrom": {"Al": [[10.572, 0.309, 0.296], [9.013, 6.465, 10.017], [5.235, 0.17, 9.823], [6.607, 9.792, 6.858]], "In": [[1.757, 2.154, 1.401], [0.706, 10.497, 6.621], [5.725, 6.763, 8.238], [0.751, 7.977, 0.436], [4.83, 5.786, 5.368], [9.628, 2.679, 2.55], [0.48, 7.605, 5.443], [7.227, 5.31, 1.767], [3.907, 1.152, 3.75], [4.369, 3.933, 2.259], [8.852, 3.132, 10.436], [2.77, 5.532, 7.91], [9.95, 2.203, 5.646], [4.211, 1.281, 6.958], [1.072, 4.872, 10.535], [1.933, 3.543, 5.008], [8.267, 7.288, 6.401], [6.754, 3.826, 7.481], [6.995, 3.245, 4.467], [8.749, 10.334, 4.645], [6.85, 0.857, 2.082], [0.934, 2.227, 8.551], [8.376, 0.795, 8.403], [8.986, 8.372, 1.921], [0.715, 10.201, 3.038], [2.877, 7.135, 3.047], [6.058, 8.562, 3.408], [4.314, 6.563, 0.297], [3.941, 9.939, 1.362], [4.404, 3.409, 9.96], [10.148, 4.883, 7.272], [10.366, 5.512, 3.455]], "O": [[2.372, 3.737, 9.15], [2.75, 2.989, 3.184], [3.692, 2.568, 0.733], [0.896, 9.107, 9.589], [7.813, 10.016, 2.734], [5.619, 2.239, 3.096], [3.847, 10.022, 10.166], [10.298, 1.078, 7.521], [10.768, 0.382, 4.84], [2.873, 1.575, 5.445], [4.713, 1.605, 8.941], [0.621, 3.348, 6.667], [10.182, 8.846, 3.876], [5.093, 4.738, 8.553], [5.746, 2.635, 6.112], [5.059, 10.419, 3.184], [8.751, 6.157, 8.269], [0.267, 3.665, 1.098], [6.607, 10.499, 8.845], [2.618, 6.305, 9.969], [10.802, 1.074, 1.939], [1.996, 8.682, 1.976], [10.887, 3.486, 4.073], [6.604, 5.793, 6.488], [4.376, 7.629, 4.479], [8.498, 4.439, 3.189], [10.512, 9.651, 1.1], [7.875, 0.075, 6.509], [8.563, 8.031, 10.69], [8.421, 1.653, 4.094], [8.403, 5.127, 0.044], [7.192, 8.821, 5.259], [10.478, 3.777, 9.2], [7.072, 8.321, 7.772], [5.709, 4.871, 3.675], [10.792, 6.547, 10.024], [1.404, 6.169, 4.206], [1.127, 1.048, 10.458], [4.916, 10.215, 6.556], [1.917, 9.174, 5.465], [0.9, 6.312, 7.301], [9.732, 6.204, 5.425], [8.549, 3.635, 6.29], [5.773, 7.483, 10.11], [7.955, 2.494, 1.313], [5.785, 0.082, 0.553], [9.243, 0.908, 10.288], [4.612, 7.994, 1.816], [3.045, 5.563, 1.718], [7.408, 7.192, 2.598], [4.005, 7.112, 7.126], [5.509, 4.759, 0.646], [10.438, 6.794, 1.835], [2.159, 0.578, 7.815], [3.327, 4.596, 6.09], [7.506, 2.632, 8.948], [10.274, 8.747, 6.889], [2.502, 0.331, 2.359]], "Zn": [[0.259, 7.792, 8.408], [3.718, 8.768, 6.052], [2.176, 10.491, 9.488], [7.13, 8.873, 9.823]]}}, "structure_relaxed_by_dft": {"cubic_cell_side_angstrom": 10.884, "positions_angstrom": {"Al": [[10.552, 0.289, 0.287], [8.958, 6.453, 9.986], [5.228, 0.183, 9.799], [6.588, 9.783, 6.849]], "In": [[1.75, 2.142, 1.406], [0.707, 10.467, 6.612], [5.721, 6.762, 8.213], [0.815, 7.943, 0.386], [4.809, 5.765, 5.358], [9.602, 2.654, 2.547], [0.48, 7.569, 5.424], [7.202, 5.291, 1.779], [3.902, 1.146, 3.751], [4.364, 3.909, 2.254], [8.835, 3.121, 10.426], [2.752, 5.554, 7.917], [9.932, 2.188, 5.635], [4.19, 1.292, 6.941], [1.025, 4.875, 10.529], [1.926, 3.557, 4.993], [8.241, 7.272, 6.366], [6.74, 3.833, 7.474], [6.985, 3.241, 4.463], [8.74, 10.296, 4.637], [6.846, 0.841, 2.094], [0.939, 2.235, 8.534], [8.357, 0.802, 8.377], [9.005, 8.334, 1.911], [0.735, 10.163, 3.039], [2.881, 7.109, 3.052], [6.065, 8.532, 3.398], [4.302, 6.547, 0.3], [3.948, 9.903, 1.366], [4.392, 3.409, 9.943], [10.118, 4.871, 7.251], [10.349, 5.484, 3.43]], "O": [[2.362, 3.772, 9.161], [2.739, 2.98, 3.177], [3.684, 2.536, 0.731], [0.869, 9.125, 9.526], [7.822, 9.975, 2.718], [5.611, 2.237, 3.095], [3.848, 10.002, 10.148], [10.282, 1.072, 7.511], [10.755, 0.37, 4.825], [2.847, 1.577, 5.432], [4.695, 1.615, 8.923], [0.626, 3.348, 6.661], [10.172, 8.798, 3.859], [5.069, 4.749, 8.538], [5.727, 2.64, 6.101], [5.072, 10.397, 3.18], [8.694, 6.127, 8.239], [0.239, 3.651, 1.112], [6.585, 10.489, 8.8], [2.544, 6.377, 10.001], [10.775, 1.051, 1.936], [2.023, 8.652, 1.961], [10.863, 3.465, 4.067], [6.586, 5.782, 6.458], [4.376, 7.611, 4.478], [8.477, 4.414, 3.193], [10.531, 9.6, 1.083], [7.862, 0.083, 6.484], [8.524, 8.015, 10.674], [8.397, 1.63, 4.081], [8.365, 5.114, 0.045], [7.169, 8.804, 5.249], [10.447, 3.773, 9.184], [7.063, 8.312, 7.754], [5.695, 4.868, 3.659], [10.732, 6.546, 9.969], [1.415, 6.12, 4.204], [1.123, 1.058, 10.432], [4.898, 10.208, 6.531], [1.906, 9.15, 5.421], [0.888, 6.309, 7.278], [9.707, 6.172, 5.404], [8.526, 3.615, 6.282], [5.747, 7.477, 10.087], [7.921, 2.489, 1.312], [5.813, 0.058, 0.54], [9.216, 0.9, 10.267], [4.635, 7.964, 1.822], [3.044, 5.535, 1.723], [7.432, 7.16, 2.617], [3.981, 7.119, 7.137], [5.493, 4.74, 0.631], [10.467, 6.75, 1.799], [2.163, 0.59, 7.79], [3.309, 4.592, 6.102], [7.479, 2.63, 8.938], [10.224, 8.737, 6.842], [2.505, 0.321, 2.36]], "Zn": [[0.203, 7.79, 8.377], [3.707, 8.754, 6.031], [2.185, 10.481, 9.463], [7.095, 8.875, 9.818]]}}, "run_times": ["melt and quench on the learned potential PET-MAD-S 1.6 (with VASP's single points, to correct its pressure), 3 runs (98 to 100 atoms): 2,210 to 5,138 s each on 16 vCPUs (AMD EPYC, Intel Xeon).", "r²SCAN+rVV10 relaxation in VASP, 6 runs (98 to 100 atoms): 918 to 6,679 s each on 16 vCPUs (AMD EPYC, Intel Xeon).", "r²SCAN response to a field in VASP, 4 runs (98 to 100 atoms): 1,003 to 4,039 s each on 16 vCPUs (AMD EPYC, Intel Xeon).", "r²SCAN+rVV10 force constants in VASP, 4 runs (98 to 100 atoms): 1,594 to 9,686 s each on 16 vCPUs (AMD EPYC, Intel Xeon).", "r²SCAN+rVV10 elastic constants in VASP, 5 runs (98 to 100 atoms): 1,662 to 7,794 s each on 16 vCPUs (AMD EPYC, Intel Xeon).", "HSE06 levels in VASP, 4 runs (98 to 100 atoms): 177 to 357 s each on 16 vCPUs (AMD EPYC, Intel Xeon).", "r²SCAN optical spectrum in VASP, 4 runs (98 to 100 atoms): 1,256 to 2,318 s each on 16 vCPUs (AMD EPYC, Intel Xeon).", "melt and quench on the learned potential PET-MAD-S 1.6, 3 runs (98 to 100 atoms): 2,531 to 3,169 s each on 16 vCPUs (AMD EPYC).", "r²SCAN response to a field in VASP (again, by damped steps, as the Born charges had missed their sum rule) (98 atoms): 2,156 s on 16 vCPUs (Intel Xeon).", "r²SCAN+rVV10 elastic constants in VASP, with no result: 3,608 s on 16 vCPUs (AMD EPYC)."]}